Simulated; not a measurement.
{"formula": "Pd3Ag2Sn", "space_group": "Cmmm", "property": "orbital make-up of the electronic states", "method": {"name": "r²SCAN, with Löwdin's projections of the states", "program": "our DFT code", "known_error": "In our tests on 61 crystals, our DFT code and VASP agreed within 0.05 eV on a centre and 1 point on a share nine times in ten, but another choice of orbitals often changes a share by 10 to 60% of itself, and typically moves a centre by 0.1 eV, or by 0.3 for an early metal's d and 0.7 for a metal's p."}, "notes": ["Our DFT code projects the states on free atoms' orbitals, made orthogonal by Löwdin's method, and our own script averages over energy, so counts and shares are approximate.", "A shell's centre is the mean energy of the middle 80% of its filled states, over all its element's atoms, and its marks are the means around their 10% and 90% points. Its count includes its share of the bonds, so a formally empty shell has one too.", "Energies are from the Fermi level, and states are counted down to −12 eV, or −17 for Sn 5s and Sn 5p. A shell may have gaps between its marks, so its centre is a mean and needn't be a level. Weight in a distant band can pull a mark far out, and the centre too.", "Densities of states are of both spins, and are converged to about 5%, except beside narrow peaks and in dips. Those at the Fermi level are averaged over about 0.1 eV, so beside a steep edge they take in its tail.", "The rest of the states lies in shells that aren't named, such as most elements' outer s, or in no orbital, as between the atoms. Most metals' empty p shells aren't projected on, so their neighbours' counts and shares take in part of that weight.", "These states are calculated without spin–orbit coupling, which would split Sn 5p."], "structure": {"cell": {"a": 4.268, "b": 12.469, "c": 3.724}, "sites": [["Pd", "2a", 0, 0, 0], ["Pd", "4i", 0, 0.3408, 0], ["Ag", "4j", 0, 0.1736, 0.5], ["Sn", "2c", 0.5, 0, 0.5]], "relaxed_in": "r²SCAN", "starting_structure": "a calculated one from the Alexandria database"}, "values": {"filled_shells": {"Pd 4d": {"electrons_per_atom": 9.4, "centre_eV": -2.79, "lower_mark_eV": -5.0, "upper_mark_eV": -1.4}, "Ag 4d": {"electrons_per_atom": 9.8, "centre_eV": -4.61, "lower_mark_eV": -5.7, "upper_mark_eV": -2.5}, "Sn 5s": {"electrons_per_atom": 1.4, "centre_eV": -7.95, "lower_mark_eV": -9.7, "upper_mark_eV": -1.5}, "Sn 5p": {"electrons_per_atom": 2.6, "centre_eV": -4.18, "lower_mark_eV": -6.2, "upper_mark_eV": -0.8}}, "states_at_the_fermi_level_per_eV_per_atom": 0.25, "mean_states_per_eV_per_atom_in_ranges_from_the_fermi_level": {"−1.5 to 0 eV": 0.52, "−0.3 to 0 eV": 0.28, "0 to 0.3 eV": 0.24, "0 to 1.5 eV": 0.32}, "shares_at_the_fermi_level_percent": {"Pd 4d": 34, "Sn 5p": 25, "Sn 5s": 7, "Ag 4d": 7, "the rest": 27}, "states_at_the_fermi_level_per_eV_per_atom_of_its_element": {"Pd 4d": 0.17, "Ag 4d": 0.05, "Sn 5s": 0.1, "Sn 5p": 0.37}}, "ground_state": {"method": "r²SCAN", "program": "our DFT code", "energy_above_hull_meV_per_atom": 42, "magnetic_order": "none"}, "notes_on_the_results": {"notes": ["Within 1.5 eV of the Fermi level the density of states, per eV and atom and averaged over about 0.1 eV, is highest (1.70) at the lower end of that range. Within 1.5 eV of the Fermi level it is lowest (0.23) at +0.10 eV."]}, "run_times": {"this_property": ["Our DFT code, r²SCAN single point with density of states (6 atoms, 810 k-points, 4,608-point k-mesh for the density of states): 25 s on 16 vCPUs (AMD EPYC)."]}}